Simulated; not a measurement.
{"formula": "C12H10ClF3O3", "space_group": "P-1", "property": "refractive index and optical absorption", "method": {"name": "r²SCAN+rVV10 by independent particles, moved to HSE06's gap, without excitons, local fields, phonons or spin–orbit coupling", "program": "dft", "known_error": "In our tests on three crystals of molecules or rare-gas atoms the refractive index was 6 to 9% too high, partly because their relaxed cells are denser than the measured ones."}, "notes": ["Local fields, which are strong in a molecule or a molecular ion, would lower the index most along its bonds, and can halve the birefringence, though they hardly changed a carbonate's.", "The onsets rest on HSE06's gap, which is too narrow in such crystals, and leave out excitons, which lower a real edge and so take back much of that error, or reverse it. In our two tests, that gap lay 0.3 and 0.4 eV above the measured edge of absorption.", "Coordinates of k are in the reciprocal axes of the conventional cell.", "The remaining notes are on the crystal's structure and ground state.", "In a crystal of molecules, the gap in r²SCAN+rVV10 was typically 35 to 45% narrower than by G₀W₀ in our tests."], "structure": {"cell": {"a": 8.101, "b": 8.63, "c": 9.579, "alpha": 76.29, "beta": 67.58, "gamma": 81.46}, "sites": [["C", "2i", 0.1034, 0.189, 0.0782], ["C", "2i", 0.146, 0.3354, 0.2546], ["C", "2i", 0.1512, 0.1971, 0.2127], ["C", "2i", 0.1627, 0.2531, 0.5198], ["C", "2i", 0.1848, 0.3646, 0.3819], ["C", "2i", 0.1958, 0.2931, 0.6375], ["C", "2i", 0.2382, 0.5156, 0.3695], ["C", "2i", 0.2527, 0.4426, 0.6232], ["C", "2i", 0.2733, 0.5561, 0.4881], ["C", "2i", 0.3527, 0.7513, 0.5842], ["C", "2i", 0.394, 0.7713, 0.9879], ["C", "2i", 0.4094, 0.6453, 0.1198], ["H", "2i", 0.11, 0.4406, 0.1813], ["H", "2i", 0.1139, 0.138, 0.5358], ["H", "2i", 0.177, 0.2064, 0.7435], ["H", "2i", 0.2308, 0.7424, 0.6866], ["H", "2i", 0.2823, 0.4686, 0.716], ["H", "2i", 0.2554, 0.8111, 1.0045], ["H", "2i", 0.4665, 0.8728, -0.0226], ["H", "2i", 0.3877, 0.8751, 0.5422], ["H", "2i", 0.4613, 0.6768, 0.6123], ["H", "2i", 0.4577, 0.7236, 0.8827], ["O", "2i", 0.2482, 0.6315, 0.2393], ["O", "2i", 0.324, 0.7057, 0.4616], ["O", "2i", 0.4578, 0.4357, 0.8747], ["Cl", "2i", 0.2192, 0.0109, 0.2945], ["F", "2i", 0.0426, 0.3306, 0.0159], ["F", "2i", 0.0257, 0.9141, 0.8802], ["F", "2i", 0.2444, 0.1357, 0.9656]], "relaxed_in": "r²SCAN+rVV10", "starting_structure": "a measured one from the Crystallography Open Database"}, "values": {"refractive_index_at_long_wavelengths": 1.7, "electronic_permittivity": 2.88, "refractive_index_at_589_nm": 1.75, "refractive_index_at_589_nm_by_polarisation": {"nearly perpendicular to the bc plane": 1.55, "at 40° from c": 1.76, "at 28° from b": 1.92}, "birefringence_at_long_wavelengths": 0.298, "birefringence_at_589_nm": 0.366, "abbe_number": 18, "onset_of_direct_absorption_at_1_per_μm_eV": 3.85, "onset_above_band_gap_eV": 0.0, "onset_of_direct_absorption_at_10_per_μm_eV": 3.97, "direct_absorption_at_589_nm_per_μm": 0, "efficiency_of_an_ideal_solar_cell_0.5_μm_thick_by_direct_absorption_percent": 0.2}, "ground_state": {"method": "r²SCAN+rVV10", "program": "dft", "energy_above_hull_meV_per_atom": 296, "magnetic_order": "none"}, "notes_on_the_results": {"notes": ["Every transition is moved up by 0.79 eV, which makes the least direct gap 3.85 eV, as in HSE06. That is also its band gap.", "The transition across r²SCAN+rVV10's least direct gap, at the zone-boundary point k = (0.5, 0.5, 0.5), is forbidden or nearly so: its Kane energy 2|p|²/m is under 0.01 eV. The first transition at that point whose mean Kane energy is 1 eV or more lies 0.42 eV higher.", "Some polarisation reaches 1 per μm at 3.85 eV, and each has done so by 5.25 eV. But they don't all reach it at once until 5.72 eV.", "Up to 11 eV, the mean ε₂, smoothed by 0.1 eV, has 6 peaks, of which the lowest in energy and the most prominent are 4.5 at 4.3 eV, 2.7 at 4.8 eV, 1.6 at 5.8 eV and 1.4 at 7.8 eV.", "The remaining notes are on the crystal's structure and ground state.", "Its volume ends 10% smaller than in the measured structure from which it began. The calculation leaves out thermal and zero-point expansion."]}, "run_times": {"this_property": ["HSE06 single point with band energies (58 atoms, 12 k-points, bands at 8 k-points): 1.8 min on 32 vCPUs (Intel Xeon).", "r²SCAN+rVV10 single point with independent-particle optics (58 atoms, 36 k-points, 247 bands, k·p interpolation between the k-points): 32 s on 16 vCPUs (AMD EPYC).", "r²SCAN+rVV10 single point with independent-particle optics (58 atoms, 36 k-points, 1 k-point for the optics, 82 empty bands): 38 s on 16 vCPUs (AMD EPYC).", "Together these used 77 vCPU-minutes."]}}